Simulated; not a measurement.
{"formula": "La4Mn3RuSi4", "space_group": "P-4m2", "property": "Mössbauer parameters", "of": {"nucleus": "99Ru"}, "method": {"name": "r²SCAN", "program": "dft", "known_error": "In our tests its isomer shifts missed 11 measured ones by 0.06 mm/s on average, of a range of 1.9."}, "notes": ["The parameters are for atoms at rest. Velocities are for the γ ray of 89.4 keV. The coupling is eQVzz, for the excited level's tabulated quadrupole moment Q of +231 mb (Stone, IAEA, INDC(NDS)-0833, 2021).", "The hyperfine field rests on the calculated magnetic order, leaves out its orbital and dipolar parts, which can be as large, and isn't given as a value. In our tests on two oxides, with parallel spins, it was 0.9 and 2.9 times the measured one.", "The isomer shift is against Ru metal, from the density at the nucleus by a straight line that is fitted to the measured shifts of 11 sites. Four of those are complex ions, which we calculated in salts of our own choice. We haven't compared this nucleus's calculated couplings with measured ones.", "The gradients are those of the magnetic state, whose order, uneven filling of the orbitals or slight distortion can give a site a gradient or an asymmetry that the structure's symmetry forbids.", "The remaining notes are on the crystal's structure and ground state.", "r²SCAN can give a metal moments that are too large, or that the real one lacks, and can choose the wrong order."], "caution": "The crystal's structure or ground state is in some doubt; see the notes after the results.", "structure": {"cell": {"a": 4.164, "c": 15.06}, "sites": [["La", "2g", 0, 0.5, 0.1661], ["La", "2g", 0, 0.5, 0.6594], ["Mn", "1a", 0, 0, 0], ["Mn", "1b", 0.5, 0.5, 0], ["Mn", "1c", 0.5, 0.5, 0.5], ["Ru", "1d", 0, 0, 0.5], ["Si", "2g", 0, 0.5, 0.4117], ["Si", "2g", 0, 0.5, 0.9026]], "relaxed_in": "r²SCAN", "starting_structure": "a calculated one, made by putting other elements into a structure from the Materials Project or the Crystallography Open Database and relaxing it with the learned potential PET-OMat"}, "values": {"sites": {"Ru": {"isomer_shift_mm_per_s": -0.25, "quadrupole_coupling_mm_per_s": -0.03, "Vzz_1e21_V_per_m2": -0.43, "asymmetry": 0, "Vzz_axis": "along c", "contact_hyperfine_field_T": null}}}, "ground_state": {"method": "r²SCAN", "program": "dft", "energy_above_hull_meV_per_atom": 25, "magnetic_order": "ferrimagnetic", "kind_of_order_is_decided_in_this_method": false}, "notes_on_the_results": {"notes": ["At Ru the calculation gives a contact hyperfine field of −6.6 T, counted as positive along the crystal's net spin moment.", "By Löwdin's projections, Ru's d orbitals hold 7.45 electrons, and dxy + dx²−y² − (dxz + dyz)/2 − dz² is −0.13, with z along the axis of Vzz. These counts move charge from anions to cations, so they compare only between sites with like neighbours, and to about 0.03 electron. A positive imbalance makes Vzz more positive, but uneven p orbitals, which aren't counted, often outweigh it.", "The remaining notes are on the crystal's structure and ground state.", "The magnetic order is undecided, since the lowest states are too close to rank with confidence."]}, "run_times": {"this_property": ["r²SCAN single point with electric field gradients, 2 runs (12 atoms, spin-polarised): 60 s (324 k-points) and 78 s (726 k-points) on 16 vCPUs (AMD EPYC).", "r²SCAN single point (12 atoms, 324 k-points, spin-polarised): 65 s on 16 vCPUs (AMD EPYC).", "Together these used 54 vCPU-minutes."]}}